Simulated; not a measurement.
{"formula": "MgAgAu", "space_group": "Cmcm", "property": "optical response and colour of a metal", "method": {"name": "r²SCAN", "program": "dft", "known_error": "In our tests on 21 metals, its reflectance near 633 nm missed the measured one by 4 percentage points in the median, but by 19 to 28 in copper, TiN and AuAl₂, and in an earlier test by 38 in VN."}, "notes": ["The spectrum is that of independent particles, without local fields or spin–orbit coupling. The free electrons' damping isn't calculated, but taken as 0.1 eV. The transitions between bands are smeared by 0.1 eV, and their lifetimes, which would smooth peaks and dips, are left out.", "A reflectance is a flat surface's at normal incidence, and the colour is that of its mirror reflection in daylight. They and ε are means over polarisations. The film is free-standing and has that mean ε, and the sunlight is AM1.5G. The sphere is far smaller than the wavelength, and a value for a range is a mean over photon energy.", "r²SCAN puts the filled d bands of Ag and Au too high, so any transitions from them begin too low, in a true metal by some tenths of an eV.", "The lowest plasmon is taken as the first energy at which ε₁ rises through zero with an ε₂ under 2, or under 5 if that zero is sharp."], "structure": {"cell": {"a": 3.813, "b": 12.98, "c": 4.202}, "sites": [["Mg", "4c", 0, 0.0873, 0.25], ["Ag", "4c", 0, 0.7509, 0.25], ["Au", "4c", 0, 0.4209, 0.25]], "relaxed_in": "r²SCAN", "starting_structure": "a calculated one from the Alexandria database"}, "values": {"unscreened_plasma_energy_of_free_electrons_eV": 7.17, "least_unscreened_plasma_energy_over_polarisations_eV": 6.65, "polarisation_of_plasmon_and_onset": "along a", "lowest_plasmon_eV": null, "interband_onset_eV": null, "reflectance_percent": {"450 nm": 67, "550 nm": 79, "633 nm": 82, "650 nm": 82}, "permittivity_at_633_nm": {"ε1": -19, "ε2": 9.8}, "interband_ε2": {"0.5 eV": 43, "0.75 eV": 68, "1 eV": 52, "1.25 eV": 24, "1.5 eV": 14, "2 eV": 8.6, "3 eV": 5.6, "5 eV": 3.8}, "plasmonic_quality_−ε1/ε2_at_633_nm": 1.9, "colour_CIELAB": {"L*": 91, "a*": -1, "b*": 9, "C*": 9}, "sunlight_absorbed_by_an_opaque_piece_percent": 19, "daylight_through_a_10_nm_film_percent": 36, "width_of_hyperbolic_range_eV": 0.0, "absorption_of_a_small_sphere_in_water_um2_per_um3": {"400 to 700 nm": 23, "700 to 1350 nm": 1.9}, "mean_interband_ε2_from_800_to_2500_nm": 42}, "ground_state": {"method": "r²SCAN", "program": "dft", "energy_above_hull_meV_per_atom": 35, "magnetic_order": "none"}, "notes_on_the_results": {"notes": ["The free electrons' plasma energy is 7.17 eV (7.7 along a, 6.7 along b and 7.1 along c). The plasmon is given for light polarised along a, where the crystal conducts best. That polarisation's ε₁ first rises through zero at 7.64 eV, but with an ε₂ of 2.2 that is too damped to count as a plasmon. With such a loss a zero counts only if its width is under a fifth of its energy, and this one's width is 5.87 eV. That polarisation has no plasmon up to 22 eV. By axis, the lowest plasmons are: none under 8 eV (a zero at 7.64 eV is too damped) along a, 7.97 eV along b and none under 8 eV (a zero at 7.31 eV is too damped) along c.", "Up to 8 eV, the mean ε₂ of the transitions between bands has a local peak of 70 at 0.8 eV. For light polarised along a, the ε₂ of the transitions between bands is already over 1 at 0.3 eV, the lowest energy that is looked at, so no onset is given.", "At 633 nm, depending on the polarisation, it reflects 84% along a, 83% along b and 80% along c, a contrast of 4 points.", "The absorption of a small sphere of it in water has no strong, clear peak between 0.5 and 5 eV, but rises to 110 μm² per μm³ by 5 eV. The sphere's plasmon needs ε₁ near −3.5 and a small ε₂.", "From 7.32 eV to 7.97 eV, ε₁ is negative for one polarisation and positive for another. But to count as hyperbolic it has to be larger in size than ε₂ in both, and no such range is 0.05 eV wide. Within that stretch it comes nearest at 7.76 eV, where ε is 0.08 + 2.2i along a, −0.12 + 2.0i along b and 0.13 + 2.3i along c."]}, "run_times": {"this_property": ["r²SCAN single point with independent-particle optics (6 atoms, 576 k-points, 82 bands, k·p interpolation between the k-points): 53 s on 4 vCPUs (AMD EPYC)."]}}